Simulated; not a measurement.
{"formula": "InSeCl", "space_group": "P2_1/c", "property": "spin–orbit splittings at the band edges", "method": {"name": "r²SCAN with spin–orbit coupling", "program": "dft", "known_error": "In our tests on 11 semiconductors with no atom heavier than tellurium, r²SCAN's split-off energies were typically 5% under the measured ones (in Carrier and Wei, arXiv:cond-mat/0403409), while its gaps are usually too narrow, and its spin splittings have had only one test against measurement (Sakano et al., arXiv:1205.3005)."}, "notes": ["The bands, and so the gap, were made self-consistent with spin–orbit coupling, with no atom moved.", "The crystal has an inversion, which with time reversal keeps every level twofold, so no band's spins are split.", "Coordinates of k are in the reciprocal axes of the conventional cell.", "The remaining notes are on the crystal's structure and ground state.", "The gap in r²SCAN+rVV10 is typically 20 to 30% too narrow, by our tests."], "caution": "The crystal's structure or ground state is in some doubt; see the notes after the results.", "structure": {"cell": {"a": 6.665, "b": 7.503, "c": 6.893, "beta": 112.88}, "sites": [["In", "4e", -0.0278, 0.1257, 0.2659], ["Se", "4e", 0.2496, 0.6199, 0.9823], ["Cl", "4e", 0.2456, 0.1232, 0.0096]], "relaxed_in": "r²SCAN+rVV10", "starting_structure": "a calculated one, made by putting other elements into a structure from the Materials Project or the Crystallography Open Database and relaxing it with the learned potential PET-OMat"}, "values": {"r²SCAN_gap_without_the_coupling_eV": 2.43, "r²SCAN_gap_with_the_coupling_eV": 2.38, "valence_top_at": "Γ", "conduction_bottom_at": "near k = (0.48, 0, −0.48)", "valence_spin_splitting_meV": 0, "valence_spin_splitting_coefficient_α_eV_Å": 0, "conduction_spin_splitting_meV": 0, "conduction_spin_splitting_coefficient_α_eV_Å": 0}, "ground_state": {"method": "r²SCAN+rVV10", "program": "dft", "energy_above_hull_meV_per_atom": 0, "magnetic_order": "none"}, "notes_on_the_results": {"notes": ["Without the coupling, neither edge is a threefold level that lies clear of the other bands, so no split-off energy is given.", "The remaining notes are on the crystal's structure and ground state.", "The crystal's relaxation moved far from the starting structure."]}, "run_times": {"this_property": ["r²SCAN single point, 2 runs (12 atoms): 15 s (36 k-points) and 26 s (120 k-points) on 4 vCPUs (Intel Xeon).", "r²SCAN single point with band energies (12 atoms, 36 k-points, bands at 99 k-points): 9 s on 16 vCPUs (AMD EPYC).", "r²SCAN single point with band energies, 2 runs (12 atoms, 36 k-points): 13 s (bands at 11 k-points) and 20 s (bands at 46 k-points) on 4 vCPUs (Intel Xeon).", "r²SCAN+SOC single point with band energies (12 atoms, 36 k-points, with a search for the band edges over many further k-points): 8 s on 16 vCPUs (AMD EPYC).", "Together these used 9.5 vCPU-minutes."]}}